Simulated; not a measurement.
{"formula": "La2MgH8", "space_group": "Immm", "property": "Bader charges", "method": {"name": "r²SCAN, with Bader's analysis of the density", "program": "our DFT code", "known_error": "In our tests on over 100 crystals, our DFT code's and VASP's mean charges of an element differed by 0.01 e in the median, and by about 0.3 e at most, in perchlorates, where our DFT code's match a calculation with all the electrons."}, "notes": ["Sites are numbered by element in the order of the structure's list, and are given only where an element's atoms differ by 0.05 e or more.", "A Bader charge is not an oxidation state: in a salt it's usually smaller, and in an alloy it also counts how the atoms share the space.", "Our own script averages the atoms' charges, and gives any maximum of the density on a bond between two like atoms of a non-metal or metalloid to those atoms.", "The remaining notes are on the crystal's structure and ground state.", "The gap in r²SCAN is typically 20 to 30% too narrow, by our tests."], "values": {"mean_charges_e": {"La": 1.82, "Mg": 1.7, "H": -0.67}, "charges_of_unlike_sites_e": {"H1": -0.68, "H2": -0.6, "H3": -0.69}, "mean_basin_volumes_Å3": {"La": 19.5, "Mg": 6.1, "H": 9.0}}, "structure": {"cell": {"a": 4.007, "b": 5.032, "c": 11.618}, "sites": [["La", "4i", 0, 0, 0.3294], ["Mg", "2a", 0, 0, 0], ["H", "4h", 0, 0.2534, 0.5], ["H", "4j", 0.5, 0, 0.2059], ["H", "8l", 0, 0.2483, 0.1324]], "relaxed_in": "r²SCAN", "starting_structure": "a calculated one from the Alexandria database"}, "ground_state": {"method": "r²SCAN", "program": "our DFT code", "energy_above_hull_meV_per_atom": 19, "magnetic_order": "none"}, "run_times": {"this_property": ["Our DFT code, r²SCAN single point with Bader charges (11 atoms, 320 k-points): 19 s on 4 vCPUs (Intel Xeon)."]}}